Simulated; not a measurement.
{"formula": "NbMoB2", "space_group": "Pmc2_1", "property": "Bader charges", "method": {"name": "r²SCAN, with Bader's analysis of the density", "program": "our DFT code", "known_error": "In our tests on over 100 crystals, our DFT code's and VASP's mean charges of an element differed by 0.01 e in the median, and by about 0.3 e at most, in perchlorates, where our DFT code's match a calculation with all the electrons."}, "notes": ["Sites are numbered by element in the order of the structure's list, and are given only where an element's atoms differ by 0.05 e or more.", "A Bader charge is not an oxidation state: in a salt it's usually smaller, and in an alloy it also counts how the atoms share the space.", "Our own script averages the atoms' charges, and gives any maximum of the density on a bond between two like atoms of a non-metal or metalloid to those atoms.", "Electrons between the atoms, as in an electride, count as an atom's unless the density has a maximum there."], "caution": "The crystal's structure or ground state is in some doubt; see the notes after the results.", "structure": {"cell": {"a": 3.127, "b": 4.609, "c": 6.023}, "sites": [["Nb", "2a", 0, 0.1286, 0], ["Mo", "2b", 0.5, 0.3696, 0.3505], ["B", "2a", 0, 0.356, 0.6404], ["B", "2b", 0.5, 0.1569, 0.706]], "relaxed_in": "r²SCAN", "starting_structure": "a calculated one from the Alexandria database"}, "values": {"mean_charges_e": {"Nb": 1.26, "Mo": 0.6, "B": -0.93}, "charges_of_unlike_sites_e": {"B1": -0.87, "B2": -0.99}, "mean_basin_volumes_Å3": {"Nb": 12.0, "Mo": 13.5, "B": 8.9}}, "ground_state": {"method": "r²SCAN", "program": "our DFT code", "energy_above_hull_meV_per_atom": 14, "magnetic_order": "none"}, "notes_on_the_results": {"notes": ["The remaining notes are on the crystal's structure and ground state.", "The crystal lies 14 meV per atom above another structure of this formula, one built by analogy with a form of NbWB₂, in space group Amm2."]}, "run_times": {"this_property": ["Our DFT code, r²SCAN single point with Bader charges (8 atoms, 1,008 k-points): 38 s on 4 vCPUs (AMD EPYC)."]}}